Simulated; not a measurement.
{"formula": "NaGaO2", "space_group": "R-3m", "property": "refractive index and optical absorption", "method": {"name": "r²SCAN by independent particles, moved to HSE06's gap, without excitons, local fields, phonons or spin–orbit coupling", "program": "dft", "known_error": "In our tests on 54 crystals with direct gaps over 1.2 eV, it missed the refractive index measured below the gap by 3% on average, while Abbe numbers were about a quarter too high, and absorption near the edge was often only half the measured."}, "notes": ["The remaining notes are on the crystal's structure and ground state.", "The gap in r²SCAN is typically 20 to 30% too narrow, by our tests."], "structure": {"cell": {"a": 2.977, "c": 15.946}, "sites": [["Na", "3a", 0, 0, 0], ["Ga", "3b", 0, 0, 0.5], ["O", "6c", 0, 0, 0.2328]], "relaxed_in": "r²SCAN", "starting_structure": "a calculated one from the Materials Cloud three-dimensional crystals database, as copied in the data set Massive Atomic Diversity"}, "values": {"refractive_index_at_long_wavelengths": 1.78, "electronic_permittivity": 3.16, "refractive_index_at_589_nm": 1.8, "refractive_index_at_589_nm_by_polarisation": {"across c": 1.83, "along c": 1.75}, "birefringence_at_long_wavelengths": 0.068, "birefringence_at_589_nm": 0.072, "abbe_number": 49, "onset_of_direct_absorption_at_1_per_μm_eV": 5.34, "onset_above_band_gap_eV": 0.3, "onset_of_direct_absorption_at_10_per_μm_eV": 5.78, "direct_absorption_at_589_nm_per_μm": 0, "efficiency_of_an_ideal_solar_cell_0.5_μm_thick_by_direct_absorption_percent": 0.0}, "ground_state": {"method": "r²SCAN", "program": "dft", "energy_above_hull_meV_per_atom": 16, "magnetic_order": "none"}, "notes_on_the_results": {"notes": ["Every transition is moved up by 1.02 eV, which makes the least direct gap 5.24 eV, as in HSE06. The band gap in HSE06 is 5.03 eV, and without phonons nothing is absorbed between the two.", "The transition across r²SCAN's least direct gap, at Γ, is forbidden or nearly so: its Kane energy 2|p|²/m is under 0.01 eV. The first transition at that point whose mean Kane energy is 1 eV or more lies 0.18 eV higher.", "The polarisations' onsets lie close together: their spread, from where one reaches 1 per μm to where all do, is 0.06 eV.", "Up to 12 eV, the mean ε₂, smoothed, has a peak of 5.2 at 10.9 eV.", "The onsets share the error of HSE06's gap. In our tests on crystals other than halides to which it gave 4 to 6 eV, HSE06 missed 14 measured band gaps by 0.4 eV on average, nearly always too narrow, and 28 edges of absorption by as much, either way.", "The remaining notes are on the crystal's structure and ground state.", "The crystal lies 16 meV per atom above another structure of this formula, a measured one (COD 1535667) in space group Pna2_1."]}, "run_times": {"this_property": ["HSE06 single point with band energies (4 atoms, 196 k-points, bands at 3 k-points): 10 s on 16 vCPUs (AMD EPYC).", "r²SCAN single point with independent-particle optics, 2 runs (4 atoms, 400 k-points): 4 s (1 k-point for the optics, 8 empty bands) and 18 s (11 empty bands) on 4 vCPUs (AMD EPYC).", "Together these used 4.1 vCPU-minutes."]}}